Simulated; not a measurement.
{"formula": "YbOs2", "space_group": "P6_3/mmc", "property": "relaxed structure and formation energy", "method": {"name": "r²SCAN", "program": "our DFT code", "known_error": "On alloys and other crystals with few anions or none in our tests, it missed measured formation enthalpies by 0.05 eV per atom and volumes by 1.5% on average."}, "notes": ["A learned potential took the relaxation's first steps, and DFT finished it. No distortion of lower symmetry was looked for, except any that an order of spins or orbitals brings, so the crystal may be unstable against one.", "The values with spin–orbit coupling rest on a further run, with no atom moved and the spins started along c. All the others leave it out. In our tests on six compounds, our DFT code and VASP differed by 0.01 eV per atom on average in the coupling's effect on the formation energy.", "The hull is built from a list of measured and predicted phases of these elements, in the same method. Most of those were relaxed by a learned potential and then loosely by DFT, which in a few left the potential's cell as it was.", "In our tests the cohesive energies of 22 transition metals missed by 0.4 eV per atom on average, and a compound carries its elements' errors in proportion.", "The states at the Fermi level are averaged over about 0.1 eV.", "A label such as Os1 counts that element's sites, in the structure's order.", "The formation energy is relative to fcc Yb and hcp Os.", "r²SCAN binds trivalent Yb too weakly, by about 0.6 eV for each Yb atom beyond its usual error, and divalent YbCl₂ by 0.4, in our tests against measurement. It also puts Yb's filled 4f levels too high, which narrows the gap of a compound of divalent Yb or closes it."], "caution": "Some of these results are doubtful; see the notes after them.", "structure": {"cell": {"a": 5.257, "c": 8.747}, "sites": [["Yb", "4f", "1/3", "2/3", 0.0661], ["Os", "2a", 0, 0, 0], ["Os", "6h", 0.8277, 0.6554, 0.25]], "relaxed_in": "r²SCAN", "before_relaxation": {"source": "a calculated one from the Materials Project", "space_group": "P6_3/mmc", "cell": {"a": 5.29, "c": 8.739}, "sites": [["Yb", "4f", "1/3", "2/3", 0.0643], ["Os", "2a", 0, 0, 0], ["Os", "6h", 0.827, 0.654, 0.25]]}}, "values": {"formation_energy_eV_per_atom": -0.218, "energy_above_hull_meV_per_atom": 0, "cohesive_energy_eV_per_atom": 6.31, "band_gap_eV": 0.0, "states_at_fermi_level_per_eV_per_atom": 1.44, "unenhanced_sommerfeld_coefficient_mJ_per_K2_per_mol_of_atoms": 3.4, "density_g_per_cm3": 17.56, "volume_Å3_per_atom": 17.45, "magnetic_order": "antiferromagnetic", "kind_of_order_is_decided_in_this_method": false, "net_moment_μB_per_formula_unit": 0.0, "formation_energy_with_spin_orbit_eV_per_atom": -0.289, "band_gap_with_spin_orbit_eV": 0.0, "states_at_fermi_level_with_spin_orbit_per_eV_per_atom": 2.04, "dimensions_of_bonding": 3, "is_polar": false, "nearest_neighbours_Å": {"Os–Os": 2.54, "Yb–Os": 3.08}, "neighbours": {"Yb": "12 Os (6 at 3.08, 3 at 3.09 and 3 at 3.13 Å) and 4 Yb (1 at 3.22 and 3 at 3.25 Å)", "Os1": "6 Os at 2.69 Å and 6 Yb at 3.09 Å [icosahedron]", "Os2": "6 Os (2 at 2.54, 2 at 2.69 and 2 at 2.72 Å) and 6 Yb (4 at 3.08 and 2 at 3.13 Å) [icosahedron]"}, "lowest_mixture_of_other_formulas": [{"formula": "Os", "share_of_atoms": 0.556}, {"formula": "Yb3Os", "space_group": "Pnma", "share_of_atoms": 0.444, "formation_energy_eV_per_atom": -0.103, "structure_is_by_analogy": true}], "energy_above_that_mixture_meV_per_atom": -173}, "notes_on_the_results": {"notes": ["Learned potentials relaxed some other structures of this formula and put them higher, and DFT didn't calculate them. The nearest is in space group Fd-3m, and is estimated to lie about 65 meV per atom higher.", "The relaxed crystal is itself among the listed phases, one from the Materials Project, and the Materials Project or the COD lists a sample in its space group.", "The magnetic order is undecided, since the lowest states are too close to rank with confidence. DFT often gives a metal weak moments that the real one lacks, so this one's may not be real.", "Spin–orbit coupling's change in the states at the Fermi level is so large that it may come from a sharp peak in the density of states, and is then unreliable.", "Spin–orbit coupling takes its largest spin moment from 0.38 to 0.07 μB."]}, "run_times": {"relaxation_and_ground_state": ["Our DFT code, r²SCAN single point, 6 runs (12 atoms): from 19 s (196 k-points, light settings) to 5.2 min (196 k-points, spin-polarised, light settings) on 4 vCPUs (AMD EPYC), summing to 16 min.", "Our DFT code, r²SCAN single point, 9 runs (spin-polarised): from 65 s (12 atoms, 192 k-points, light settings) to 13 min (24 atoms, 96 k-points, light settings) on 16 vCPUs (AMD EPYC), summing to 42 min.", "Our DFT code, r²SCAN single point (24 atoms, 300 k-points, spin-polarised): 23 min on 32 vCPUs (Intel Xeon).", "Our DFT code, r²SCAN relaxation, 3 runs: from 33 s (12 atoms, 245 k-points, 5 steps) to 21 min (24 atoms, 90 k-points, spin-polarised, 3 steps) on 16 vCPUs (AMD EPYC), summing to 30 min.", "Our DFT code, r²SCAN relaxation (24 atoms, 300 k-points, spin-polarised, 5 steps): 33 min on 32 vCPUs (AMD EPYC).", "Our DFT code, r²SCAN single point, with its SCF unconverged (12 atoms, 196 k-points, spin-polarised, light settings): 5.9 min on 4 vCPUs (AMD EPYC).", "Our DFT code, r²SCAN single point, with its SCF unconverged (24 atoms, 300 k-points, spin-polarised): 10 min on 16 vCPUs (AMD EPYC).", "Our DFT code, r²SCAN relaxation, with its SCF unconverged, 2 runs (24 atoms, spin-polarised): 2.4 min (90 k-points) and 10 min (300 k-points) on 16 vCPUs (AMD EPYC).", "Our DFT code, r²SCAN single point with band energies (24 atoms, 300 k-points, bands at 120 k-points, spin-polarised): 11 min on 32 vCPUs (AMD EPYC).", "Our DFT code, r²SCAN single point with density of states (24 atoms, 54 k-points, 432-point k-mesh for the density of states, spin-polarised): 4.7 min on 16 vCPUs (AMD EPYC).", "Our DFT code, r²SCAN+SOC single point with density of states, 2 runs (24 atoms, 54 k-points, 432-point k-mesh for the density of states): 57 to 69 min each on 32 vCPUs.", "Our DFT code, r²SCAN+SOC single point with density of states, with its SCF unconverged (24 atoms, 54 k-points, 432-point k-mesh for the density of states): 62 min on 16 vCPUs (AMD EPYC).", "Together these used 148 vCPU-hours."]}}